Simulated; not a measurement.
{"formula": "LiZnInF6", "space_group": "P4_2nm", "property": "spin–orbit splittings at the band edges", "method": {"name": "r²SCAN with spin–orbit coupling", "program": "dft", "known_error": "In our tests on 11 semiconductors with no atom heavier than tellurium, r²SCAN's split-off energies were typically 5% under the measured ones (in Carrier and Wei, arXiv:cond-mat/0403409), while its gaps are usually too narrow, and its spin splittings have had only one test against measurement (Sakano et al., arXiv:1205.3005)."}, "notes": ["The bands, and so the gap, were made self-consistent with spin–orbit coupling, with no atom moved.", "Coordinates of k are in the reciprocal axes of the conventional cell.", "The remaining notes are on the crystal's structure and ground state.", "The gap of a halide in r²SCAN is typically 25 to 35% too narrow, by our tests."], "values": {"r²SCAN_gap_without_the_coupling_eV": 4.82, "r²SCAN_gap_with_the_coupling_eV": 4.81, "valence_top_at": "near k = (0.4, 0.08, 0)", "conduction_bottom_at": "Γ", "valence_spin_splitting_meV": 1, "conduction_spin_splitting_meV": 0, "conduction_spin_splitting_coefficient_α_eV_Å": "under 0.05"}, "structure": {"cell": {"a": 4.764, "c": 9.446}, "sites": [["Li", "2a", 0, 0, 0], ["Zn", "2a", 0, 0, 0.331], ["In", "2a", 0, 0, 0.6652], ["F", "4c", 0.1918, 0.1918, 0.1654], ["F", "4c", 0.1983, 0.1983, 0.4952], ["F", "4c", 0.2005, 0.2005, 0.8329]], "relaxed_in": "r²SCAN", "starting_structure": "a calculated one from the Alexandria database"}, "ground_state": {"method": "r²SCAN", "program": "dft", "energy_above_hull_meV_per_atom": 6, "magnetic_order": "none"}, "notes_on_the_results": {"notes": ["Without the coupling, neither edge is a threefold level that lies clear of the other bands, so no split-off energy is given.", "Spins at the valence edge: the band's two branches lie 1.3 meV apart. The edge lies 0.176 Å⁻¹ from X, where time reversal makes them meet, and 12 meV higher than the band there. That is more than the splitting, so the edge has been moved by something else, and no linear coefficient describes it.", "Spins at the conduction edge: the band's two branches lie within 1 meV of each other. Near Γ they have no splitting that is linear in k, or one with a coefficient under 0.05 eV Å."]}, "run_times": {"this_property": ["r²SCAN+SOC single point with band energies (18 atoms, 75 k-points, with a search for the band edges over many further k-points): 18 s on 16 vCPUs (AMD EPYC)."]}}